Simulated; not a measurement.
{"formula": "SnTe", "space_group": "R3m", "property": "refractive index and optical absorption", "method": {"name": "r²SCAN with spin–orbit coupling, by independent particles, with the shift that would give HSE06's gap without the coupling, and without excitons, local fields or phonons", "program": "dft"}, "notes": ["Optical spectrum by independent particles, in the DFT code with r²SCAN and spin–orbit coupling, on the structure that r²SCAN+rVV10 relaxed, without excitons, local fields or phonons. Each transition is smeared by 0.1 eV, which limits how well an onset is placed.", "The remaining notes are on the crystal's structure and ground state.", "The ground state's two gaps alone don't show whether spin–orbit coupling has inverted the bands.", "With spin–orbit coupling a gap in r²SCAN+rVV10 is usually too narrow, unless the bands are inverted, so it needn't be nearer the real one than the gap without."], "caution": "Some of these results are doubtful; see the notes after them.", "structure": {"cell": {"a": 4.469, "c": 11.078}, "sites": [["Sn", "3a", 0, 0, 0], ["Te", "3a", 0, 0, 0.4852]], "relaxed_in": "r²SCAN+rVV10", "starting_structure": "a calculated one from the Open Quantum Materials Database"}, "values": {"refractive_index_at_589_nm": null, "onset_of_direct_absorption_at_1_per_μm_eV": null}, "measured": ["The measured band gap is about 0.18 eV, at 300 K, for the crystal whose published structure has space group Fm-3m (quoted by Nan et al., ACS Applied Materials & Interfaces, 2023).", "The measured electronic permittivity is 45, for the crystal whose published structure has space group Fm-3m (quoted by Sihi and Pandey, arXiv:2008.05694, 2020).", "A measured gap includes the effects of vibrations and of spin–orbit coupling, which usually narrow it, and an optical one is lower again by the exciton's binding. Where the gap is indirect, a value that isn't said to be direct or indirect may be the lowest direct gap."], "ground_state": {"method": "r²SCAN+rVV10", "program": "dft", "energy_above_hull_meV_per_atom": 0, "magnetic_order": "none"}, "notes_on_the_results": {"notes": ["Since the unshifted direct gap with the coupling is so narrow, none of the figures in these notes is given as a value.", "Every transition is moved up by 0.08 eV, which without the coupling would make the least direct gap 0.34 eV, as in HSE06. The coupling narrows r²SCAN's least direct gap by 0.16 eV, to 0.10 eV, which the shift makes 0.18 eV. It narrows r²SCAN's band gap by 0.17 eV, and the same change turns the 0.34 eV in HSE06 into 0.17 eV.", "Averaged over polarisations, absorption reaches 1 per μm (10⁴ cm⁻¹) at 0.22 eV, which is 0.05 eV above the band gap of 0.17 eV, and 10 per μm at 0.76 eV. At 589 nm (2.10 eV) it is 143 per μm.", "The polarisations' onsets lie close together: their spread, from where one reaches 1 per μm to where all do, is 0.03 eV.", "Up to 7 eV, the mean ε₂ has peaks of 68 at 1.9 eV and 5.4 at 6.1 eV.", "With the ions held, the mean permittivity is 51.51 in the static limit, for a long-wave index of 7.18 and a birefringence of 0.188. At 589 nm the mean refractive index is 3.88 (3.78 across c and 4.07 along c), with a birefringence of 0.291. That photon's energy lies above the direct gap, so the index there is the real part of a complex one, and can change fast with the wavelength. The mean index doesn't rise from 656 nm to 486, where it is 6.11 and 2.38, so it has no Abbe number.", "Sunlight (AM1.5G) offers 69.0 mA/cm² above the band gap of 0.17 eV, of which a film 500 nm thick on a mirror, with no reflection at its front, absorbs 68.6. With only the radiative loss of a perfect absorber with that gap, the film's efficiency would be 0.9%.", "Without the coupling, by the same functional and shift, absorption would reach 1 per μm at 0.51 eV, which is 0.17 eV above its band gap of 0.34 eV; at 589 nm the absorption would be 150 per μm and the index 4.10; the film's efficiency would be 6.7%.", "The coupling could be strong enough here to have inverted the bands, which this crystal's symmetry wouldn't show. If it has, this isn't an ordinary insulator's spectrum. With the coupling the unshifted direct gap is under 0.15 eV. In this sum one k-point at so narrow a gap stands for its whole cell of the mesh, or is missed, so the absorption near the edge and the permittivity can be out several times over.", "The remaining notes are on the crystal's structure and ground state.", "In r²SCAN+rVV10, a gap as narrow as this crystal's is often half the real one, or less."], "on_the_method": {"known_error": "Our tests don't cover a spectrum that fails its checks."}}, "run_times": {"this_property": ["r²SCAN single point, 2 runs (2 atoms): 4 s (5×5×5 k-mesh) and 6 s (9×9×9 k-mesh) on 4 vCPUs (AMD EPYC).", "r²SCAN single point with band energies, 3 runs (2 atoms, 7×7×7 k-mesh): from 4 s (bands at 20 k-points) to 8 s (bands at 190 k-points) on 4 vCPUs (AMD EPYC), summing to 17 s.", "HSE06 single point with band energies, 4 runs (2 atoms, 6×6×6 k-mesh, bands at 5 k-points): 9 to 14 s each on 16 vCPUs (AMD EPYC), summing to 47 s.", "r²SCAN+SOC single point with band energies (2 atoms, 6×6×6 k-mesh, with a search for the band edges over many further k-points): 9 s on 4 vCPUs (AMD EPYC).", "r²SCAN+SOC ground state and band symmetries (2 atoms, 6×6×6 k-mesh): 6 s on 16 vCPUs (AMD EPYC).", "r²SCAN+SOC single point with independent-particle optics (2 atoms, 432 k-points, 54,000-point k-mesh for the optics, 24 empty bands): 10 min on 16 vCPUs (AMD EPYC).", "r²SCAN single point with independent-particle optics (2 atoms, 432 k-points, 54,000-point k-mesh for the optics, 12 empty bands): 79 s on 16 vCPUs (AMD EPYC).", "r²SCAN single point with independent-particle optics (2 atoms, 8×8×8 k-mesh, 12 empty bands): 1.9 min on 4 vCPUs (AMD EPYC).", "Together these used 3.4 vCPU-hours."]}}